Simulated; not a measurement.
{"formula": "CuPd2Te2", "space_group": "Ibam", "property": "electric field gradients and quadrupole couplings", "method": {"name": "r²SCAN", "program": "our DFT code", "known_error": "In our tests on 74 crystals, 83 quadrupole couplings of various elements lay typically 10% from the measured ones, and within 25% four times in five, though small ones can be far off."}, "notes": ["The gradients are for atoms at rest. Vzz is the tensor's principal value of largest size. A coupling is the size of eQVzz/h, for the isotope's tabulated quadrupole moment Q (Stone, IAEA, INDC(NDS)-0833, 2021).", "Spin–orbit coupling is left out, which can move the gradients at and beside Te. In our tests it moved some heavy elements' by next to nothing, and Bi's in Bi₂Se₃ by over half.", "The gradient at Pd is what is left of large parts that cancel. In our repeats of gradients over 0.3 × 10²¹ V/m² that passed our other checks, our DFT code's and VASP's sizes differed by over a quarter at 3 of 36 sites of Pd and 12 of 55 of Pt."], "caution": "Some of these results are doubtful; see the notes after them.", "values": {"sites": {"Cu": {"Vzz_1e21_V_per_m2": 1.23, "asymmetry": 0.79, "Vzz_axis": "along b", "isotope": "63Cu", "quadrupole_coupling_size_MHz": 6.53, "highest_NQR_line_MHz": 3.59}, "Pd": {"Vzz_1e21_V_per_m2": 1.47, "asymmetry": 0.07, "isotope": "105Pd", "quadrupole_coupling_size_MHz": 23.5, "highest_NQR_line_MHz": 7.03}, "Te": {"Vzz_1e21_V_per_m2": 4.88, "asymmetry": 0.52}}}, "structure": {"cell": {"a": 6.406, "b": 11.061, "c": 5.526}, "sites": [["Cu", "4a", 0, 0, 0.25], ["Pd", "8j", 0.1777, 0.3893, 0], ["Te", "8j", 0.2408, 0.6417, 0]], "relaxed_in": "r²SCAN", "starting_structure": "a calculated one from the Alexandria database"}, "ground_state": {"method": "r²SCAN", "program": "our DFT code", "energy_above_hull_meV_per_atom": 87, "magnetic_order": "none"}, "notes_on_the_results": {"notes": ["By Löwdin's projections, Cu's d orbitals hold 9.76 electrons, and dxy + dx²−y² − (dxz + dyz)/2 − dz² is +0.01, with z along the axis of Vzz. These counts move charge from anions to cations, so they compare only between sites with like neighbours, and to about 0.03 electron. A positive imbalance makes Vzz more positive, but uneven p orbitals, which aren't counted, often outweigh it.", "At Pd and Te, a coarser mesh of k-points may change the gradient by up to a quarter, or by 0.04 × 10²¹ V/m² where it is small.", "The remaining notes are on the crystal's structure and ground state.", "The crystal's relaxation began in space group C2/c with 10 atoms in the primitive cell, and ended within 0.03 Å of the higher symmetry of space group Ibam."]}, "run_times": {"this_property": ["Our DFT code, r²SCAN single point with electric field gradients, 2 runs (10 atoms): 41 s (960 k-points) and 70 s (2,025 k-points) on 16 vCPUs (Intel Xeon).", "Our DFT code, r²SCAN single point (10 atoms, 480 k-points): 23 s on 16 vCPUs (Intel Xeon).", "Together these used 36 vCPU-minutes."]}}